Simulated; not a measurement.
{"formula": "K2Mg2S3", "space_group": "C2/c", "property": "relaxed structure and formation energy", "method": {"name": "r²SCAN+rVV10", "program": "dft"}, "notes": ["A learned potential took the relaxation's first steps, and DFT finished it. No distortion of lower symmetry was looked for, except any that an order of spins or orbitals brings, so the crystal may be unstable against one.", "The hull is built from a list of measured and predicted phases of these elements, in the same method. Most of those were relaxed by a learned potential and then loosely by DFT, which in a few left the potential's cell as it was.", "A label such as K1 counts that element's sites, in the structure's order.", "The formation energy is relative to bcc K, hcp Mg and orthorhombic S₈.", "Our list of phases has no other structure of this formula, so none was compared.", "The gap in r²SCAN+rVV10 is typically 20 to 30% too narrow, by our tests."], "values": {"formation_energy_eV_per_atom": -1.568, "energy_above_hull_meV_per_atom": 5, "cohesive_energy_eV_per_atom": 3.67, "band_gap_eV": 3.47, "gap_is_direct": true, "least_direct_gap_eV": 3.47, "density_g_per_cm3": 2.1, "volume_Å3_per_atom": 25.24, "magnetic_order": "none", "dimensions_of_bonding": 3, "is_polar": false, "nearest_neighbours_Å": {"Mg–S": 2.43, "K–S": 3.01}, "neighbours": {"K1": "6 S (2 at 3.15, 2 at 3.25 and 2 at 3.34 Å)", "K2": "6 S (2 at 3.14, 2 at 3.18 and 2 at 3.34 Å) [KS₆ octahedron, angles 76 to 106°]", "K3": "6 S at 3.01 to 3.61 Å, 1 Mg at 3.56 Å and 1 K at 3.61 Å [KS₆ octahedron, uneven bonds, angles 72 to 105°]", "Mg1 and Mg2": "4 S at 2.43 to 2.52 Å [MgS₄ tetrahedron, angles 98 to 124°]", "S1": "2 Mg at 2.43 and 2.44 Å (82° apart) and 5 K at 3.08 to 3.61 Å", "S2": "3 Mg (1 at 2.44, 1 at 2.46 and 1 at 2.49 Å) and 3 K (1 at 3.01, 1 at 3.14 and 1 at 3.15 Å)", "S3": "3 Mg (1 at 2.47, 1 at 2.49 and 1 at 2.52 Å) and 4 K (1 at 3.25, 2 at 3.34 and 1 at 3.58 Å)"}, "shortest_distances_of_other_pairs_Å": {"Mg–Mg": 3.11}, "lowest_mixture_of_other_formulas": [{"formula": "K2MgS2", "space_group": "Ibam", "share_of_atoms": 0.714, "formation_energy_eV_per_atom": -1.523, "structure_is_by_analogy": true}, {"formula": "MgS", "space_group": "Fm-3m", "share_of_atoms": 0.286, "formation_energy_eV_per_atom": -1.699, "structure_is_from": "the Materials Project"}], "energy_above_that_mixture_meV_per_atom": 5}, "structure": {"cell": {"a": 15.899, "b": 14.213, "c": 6.869, "beta": 114.43}, "sites": [["K", "4e", 0, 0.0671, 0.25], ["K", "4e", 0, 0.7842, 0.25], ["K", "8f", 0.0953, 0.4096, 0.5672], ["Mg", "8f", 0.1909, 0.2317, 0.2582], ["Mg", "8f", 0.2206, 0.0745, 0.798], ["S", "8f", 0.1184, 0.3755, 0.0713], ["S", "8f", 0.1488, 0.2069, 0.5608], ["S", "8f", 0.1642, 0.0742, 0.0842]], "relaxed_in": "r²SCAN+rVV10", "before_relaxation": {"source": "a calculated one from the Alexandria database", "space_group": "C2/c", "cell": {"a": 16.148, "b": 14.314, "c": 6.981, "beta": 114.45}, "sites": [["K", "4e", 0, 0.0688, 0.25], ["K", "4e", 0, 0.7847, 0.25], ["K", "8f", 0.0956, 0.4095, 0.5702], ["Mg", "8f", 0.1912, 0.2314, 0.2601], ["Mg", "8f", 0.2212, 0.0753, 0.8002], ["S", "8f", 0.1189, 0.3749, 0.0726], ["S", "8f", 0.1499, 0.2069, 0.5614], ["S", "8f", 0.1652, 0.0739, 0.0851]]}}, "notes_on_the_results": {"notes": ["Through its 4 S, Mg1 shares edges with 2 Mg, and corners with 3 Mg (Mg–S–Mg 109 to 122°). Through its 4 S, Mg2 shares an edge with 1 Mg, and corners with 5 Mg (Mg–S–Mg 108 to 122°). That count leaves out K.", "No moments survive from a start with parallel spins.", "The band gap is direct, at Γ."], "on_the_method": {"known_error": "On compounds with a large volume per atom in our tests, it missed measured formation enthalpies by 0.06 eV per atom and volumes by 1.7% on average. Its competing phases and elements may have used any of our builds. Put on one zero, their energies agreed within 0.13 meV per atom in nine of ten, but about one magnetic run in fifty ended in another state."}}, "run_times": {"relaxation_and_ground_state": ["The learned potential PET-MAD, first guess at the structure, which DFT may not use (28 atoms): 11 s on 4 vCPUs (Intel Xeon).", "r²SCAN+rVV10 single point, 2 runs (28 atoms): 20 s (18 k-points, spin-polarised) and 27 s (75 k-points) on 16 vCPUs (Intel Xeon).", "r²SCAN+rVV10 relaxation (28 atoms, 18 k-points, 5 steps): 18 s on 16 vCPUs (Intel Xeon).", "r²SCAN+rVV10 single point with band energies, 2 runs (28 atoms, 18 k-points): 10 s (bands at 5 k-points) and 18 s (bands at 39 k-points) on 16 vCPUs (Intel Xeon).", "Together these used 26 vCPU-minutes."]}}